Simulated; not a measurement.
{"formula": "Ca7Sn6", "space_group": "Pnma", "property": "electric field gradients and quadrupole couplings", "method": {"name": "r²SCAN", "program": "dft", "known_error": "In our tests on 74 crystals, 83 quadrupole couplings of various elements lay typically 10% from the measured ones, and within 25% four times in five, though small ones can be far off."}, "notes": ["The gradients are for atoms at rest. Vzz is the tensor's principal value of largest size. A coupling is the size of eQVzz/h, for the isotope's tabulated quadrupole moment Q (Stone, IAEA, INDC(NDS)-0833, 2021). A site's number counts its element's sites in the structure's order.", "Spin–orbit coupling is left out, which can move the gradients at and beside Sn. In our tests it moved some heavy elements' by next to nothing, and Bi's in Bi₂Se₃ by over half."], "caution": "Some of these results are doubtful; see the notes after them.", "structure": {"cell": {"a": 7.893, "b": 23.805, "c": 8.486}, "sites": [["Ca", "4c", 0.166, 0.25, 0.0069], ["Ca", "8d", 0.0032, 0.6639, 0.3246], ["Ca", "8d", 0.1693, 0.5209, 0.1757], ["Ca", "8d", 0.1698, 0.6478, 0.8193], ["Sn", "4c", 0.0441, 0.25, 0.3663], ["Sn", "4c", 0.293, 0.25, 0.6131], ["Sn", "8d", -0.0007, 0.058, 0.4482], ["Sn", "8d", 0.1601, 0.0989, 0.9745]], "relaxed_in": "r²SCAN", "starting_structure": "a calculated one from the Materials Project"}, "values": {"sites": {"Ca1": {"Vzz_1e21_V_per_m2": -2.32, "asymmetry": 0.99, "isotope": "43Ca", "quadrupole_coupling_size_MHz": 2.29, "highest_NQR_line_MHz": 0.44}, "Ca2": {"Vzz_1e21_V_per_m2": -1.04, "asymmetry": 0.54, "Vzz_axis": "at 35° to its shortest bond (to Sn)", "isotope": "43Ca", "quadrupole_coupling_size_MHz": 1.03, "highest_NQR_line_MHz": 0.214}, "Ca3": {"Vzz_1e21_V_per_m2": 1.32, "asymmetry": 0.18, "Vzz_axis": "at 41° to its shortest bond (to Sn)", "isotope": "43Ca", "quadrupole_coupling_size_MHz": 1.3, "highest_NQR_line_MHz": 0.278}, "Ca4": {"Vzz_1e21_V_per_m2": 1.0, "asymmetry": 0.5, "Vzz_axis": "towards a neighbouring Sn", "isotope": "43Ca", "quadrupole_coupling_size_MHz": 0.984, "highest_NQR_line_MHz": 0.205}, "Sn1": {"Vzz_1e21_V_per_m2": 18.3, "asymmetry": 0.4}, "Sn2": {"Vzz_1e21_V_per_m2": 11.4, "asymmetry": 0.44}, "Sn3": {"Vzz_1e21_V_per_m2": -13.4, "asymmetry": 0.32}, "Sn4": {"Vzz_1e21_V_per_m2": 14.3, "asymmetry": 0.95}}}, "ground_state": {"method": "r²SCAN", "program": "dft", "energy_above_hull_meV_per_atom": 11, "magnetic_order": "none"}, "notes_on_the_results": {"notes": ["At Sn1, Sn2, Sn3 and Sn4, a coarser mesh of k-points may change the gradient by up to a quarter, or by 0.04 × 10²¹ V/m² where it is small.", "Where the asymmetry is near 1, Vzz's sign and axis say little."]}, "run_times": {"this_property": ["r²SCAN single point with electric field gradients, 2 runs (52 atoms): 70 s (40 k-points) and 2.5 min (72 k-points) on 16 vCPUs (AMD EPYC)."]}}